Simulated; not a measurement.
{"conductor": "OsSi (CsCl type)", "space_group": "Pm-3m (221)", "shape": "a free-standing wire along [100]", "atoms_in_the_bare_cut's_repeat": "Os6Si6", "nominal_diameter_nm_at_r²SCAN's_lattice": 0.81, "series": ["The wires of OsSi (CsCl type) along [100]", "Conductors' bare wires of about 0.8 nm in diameter"], "about": "The ballistic conductance counts the channels that are open along the current, with the atoms at rest. It's the most that this perfect periodic structure could pass, with ideal contacts, and isn't a resistivity: a real line conducts far less once it's longer than a mean free path, and roughness can scatter its surface's states most.", "method": "Plane-wave PAW DFT in VASP, in r²SCAN, PBEsol, RPBE and PBEsol+SOC, at 450 eV, with the datasets Si and Os, about 11 Å of vacuum and no dipole correction. The structure is r²SCAN's, and in PBEsol and RPBE it's scaled evenly to that method's own bulk volume, without being relaxed again. PBEsol+SOC adds spin–orbit coupling to PBEsol's converged potential, without further self-consistency. The self-consistent run, which gives the work function, has a Gaussian smearing of 0.06 eV, and k-points that span 60 Å or more. In its fixed potential we took the bands and their slopes at 98 k-points in r²SCAN, on a mesh that is 5 times as fine near the Fermi level. Our own script then continued each level linearly across its cell of that mesh, found the chemical potential at 300 K, and averaged the number of open channels over the electrons' energies. The bulk's values are calculated likewise, along the same direction. The nominal diameter and cross-section are those of a cylinder that holds the conductor's atoms at the bulk's mean volume for an atom. The excess energy is at 0 K, over as much of the bulk crystal as its atoms make. 1 fΩ m² is 10⁻¹⁵ Ω m², and one quantum is 77.5 µS.", "structure_found_by": "Of the round cuts of about this diameter through the crystal, we took the one that breaks the fewest bonds for its girth and keeps near the formula, by a count of bonds and not by DFT. It keeps r²SCAN's bulk lattice along its axis, in the shortest repeat. PBEsol relaxed all its atoms, both as cut and from a shaken start with no symmetry. The shaken one ended no lower, to within 5 meV, so r²SCAN then relaxed the other. Longer repeats and other packings weren't searched, so it needn't be the lowest form, and a real wire might reconstruct or break up. r²SCAN's relaxation has 0.1 eV of smearing, and k-points that span 80 Å or more. With those it also tried a start with parallel moments and one with mixed signs. The cell is 0.004 eV lower with moments, so it was relaxed again with them, and the other methods start from those. Each method's final run also started from larger moments, whose state is taken, with no further relaxation, if it's over 3 meV lower. r²SCAN was also searched again with its final run's settings, from parallel and mixed moments, and the lowest settled state is taken if it's over 3 meV lower, in that method alone and with no further relaxation. Another magnetic order may be lower still.", "tests": "Our sums gave free electrons' exact conductance within 1% in one, two and three dimensions, but they can miscount at a node or a small gap, usually upwards, unless the mesh there is very fine. Several metals' bulk conductances are within about 1% of those that a second code, our DFT code, gave by another method, and CoSi's and CuAl2's within 3%. A finer mesh moved most tested bulks' by at most about 1%. In six wires, of Cu, Ru, Mo, NiAl, CoSi and NbAs, a cutoff of 600 eV, 5 Å more vacuum or denser k-points in the self-consistent run moved r²SCAN's conductance by at most 1.3%, its excess energy by 0.2% and its work function by 0.09 eV (2%). Two other settings matter more. ", "lab_check": "The conductance hasn't been checked against measurements. The work functions missed our check, on 24 clean faces of ten elements, in films of 1.5 nm or more, against Derry, Kern and Worth's recommended values (as arXiv:1902.07811 quotes them). On average r²SCAN's were 0.28 eV (5.9%) off, PBEsol's 0.20 eV (4.2%) and RPBE's 0.41 eV (8.7%), mostly too low, where our mark was 5%. Their changes between faces were 38 to 43% off, against a mark of 35%, though about 89% had the right sign.", "doubts": ["Some of these results are doubtful; see the notes after them."], "results": {"r²SCAN": {"ballistic_conductance_along": {"[100]": {"in_quanta_of_2e2_over_h": 6.52, "per_area_of_the_cross_section_per_fOhm_m2": 0.974, "the_bulk's_per_fOhm_m2": 0.434, "over_the_bulk's": 2.24, "quanta_with_the_chemical_potential_shifted_by_eV": {"-0.2": 5.21, "-0.1": 5.98, "+0.1": 5.49, "+0.2": 6.31}, "percent_in_the_up_spin": 44, "conductivity_over_the_bulk's_if_all_states_had_one_lifetime": 0.719}}, "density_of_states_at_the_chemical_potential_per_eV_and_atom_of_the_conductor": 0.698, "the_bulk's_density_of_states": 0.127, "work_function_eV": 4.6, "excess_energy_eV_per_atom": 0.985, "excess_energy_per_nominal_surface_J_m2": 2.52, "moments_in_the_atoms'_spheres_muB": {"least": -0.01, "most": 0.18, "sum": 0.59}}, "PBEsol": {"lengths_scaled_by": 0.9995, "ballistic_conductance_along": {"[100]": {"in_quanta_of_2e2_over_h": 6.42, "per_area_of_the_cross_section_per_fOhm_m2": 0.96, "the_bulk's_per_fOhm_m2": 0.445, "over_the_bulk's": 2.16, "quanta_with_the_chemical_potential_shifted_by_eV": {"-0.2": 5.75, "-0.1": 5.5, "+0.1": 5.97, "+0.2": 6.13}, "conductivity_over_the_bulk's_if_all_states_had_one_lifetime": 0.595}}, "density_of_states_at_the_chemical_potential_per_eV_and_atom_of_the_conductor": 0.948, "the_bulk's_density_of_states": 0.135, "work_function_eV": 4.66, "excess_energy_eV_per_atom": 1.061, "excess_energy_per_nominal_surface_J_m2": 2.72, "moments_in_the_atoms'_spheres_muB": "none"}, "RPBE": {"lengths_scaled_by": 1.0104, "ballistic_conductance_along": {"[100]": {"in_quanta_of_2e2_over_h": 6.21, "per_area_of_the_cross_section_per_fOhm_m2": 0.909, "the_bulk's_per_fOhm_m2": 0.456, "over_the_bulk's": 1.99, "quanta_with_the_chemical_potential_shifted_by_eV": {"-0.2": 5.65, "-0.1": 5.55, "+0.1": 5.62, "+0.2": 6.27}, "conductivity_over_the_bulk's_if_all_states_had_one_lifetime": 0.543}}, "density_of_states_at_the_chemical_potential_per_eV_and_atom_of_the_conductor": 0.976, "the_bulk's_density_of_states": 0.145, "work_function_eV": 4.5, "excess_energy_eV_per_atom": 0.853, "excess_energy_per_nominal_surface_J_m2": 2.14, "moments_in_the_atoms'_spheres_muB": "none"}, "PBEsol+SOC": {"lengths_scaled_by": 0.9995, "ballistic_conductance_along": {"[100]": {"in_quanta_of_2e2_over_h": 3.96, "per_area_of_the_cross_section_per_fOhm_m2": 0.592, "the_bulk's_per_fOhm_m2": 0.355, "over_the_bulk's": 1.67, "quanta_with_the_chemical_potential_shifted_by_eV": {"-0.2": 6.31, "-0.1": 5.84, "+0.1": 5.14, "+0.2": 5.15}, "conductivity_over_the_bulk's_if_all_states_had_one_lifetime": 0.548}}, "density_of_states_at_the_chemical_potential_per_eV_and_atom_of_the_conductor": 0.595, "the_bulk's_density_of_states": 0.122}}, "agreement_on_the_conductance_per_area": {"[100]": {"range_across_methods_as_percent_of_their_mean": 45, "it_is": "above the bulk's in every method"}}, "inside_the_wire": {"about": "In r²SCAN. The shares of the conductance along [100] weigh each state by its projections on the atoms' spheres, which favour d orbitals.", "a_bond_joins_atoms_of_the_ideal_cut_within_A": 3.05, "percent_of_the_bulk's_bonds_lost": 31, "mean_change_in_a_bond's_length_percent": -1.9, "widest_distance_across_between_nuclei_A": 7.0, "percent_of_atoms_that_lost_a_bond": 83, "percent_of_the_conductance_on_those": 86}, "structure_in_r²SCAN": {"repeat_A": [[2.9396, 0.0, 0.0]], "currents'_directions": {"[100]": [1.0, 0.0, 0.0]}, "atoms_A": [["Os", 0.0, 3.97, 7.356], ["Si", 1.47, 5.39, 8.776], ["Si", 1.47, 5.435, 5.733], ["Si", 1.47, 2.347, 8.821], ["Os", 0.0, 6.741, 7.243], ["Os", 0.0, 3.858, 10.127], ["Si", 1.47, 2.466, 5.852], ["Os", 0.0, 6.811, 10.197], ["Os", 0.0, 3.898, 4.582], ["Os", 0.0, 1.196, 7.284], ["Si", 1.47, 8.067, 8.707], ["Si", 1.47, 5.321, 11.452]], "their_moments_muB": [0.02, 0.0, 0.0, 0.0, 0.1, 0.1, 0.0, 0.14, 0.04, 0.04, -0.02, -0.02]}, "notes_on_the_results": {"doubts": ["It has moments in r²SCAN, unlike the bulk in these runs. r²SCAN tends to overestimate a metal's moments, so they may be too large or spurious.", "The methods differ by over half on the largest moment, which is part of their spread.", "Its moments gain only 4 meV, on few k-points, and weren't checked on denser ones, which removed some such gains in other wires."]}, "run_times": ["r²SCAN relaxation of a bulk crystal, in VASP, 2 runs (2 atoms): 11 to 23 s each on 16 vCPUs (AMD EPYC, Intel Xeon).", "r²SCAN bands of a bulk crystal, in VASP (2 atoms): 184 s on 16 vCPUs (Intel Xeon).", "PBEsol relaxation of a bulk crystal, in VASP, 2 runs (2 atoms): 5 to 8 s each on 16 vCPUs (AMD EPYC).", "PBEsol bands of a bulk crystal, in VASP (2 atoms): 75 s on 16 vCPUs (AMD EPYC).", "RPBE relaxation of a bulk crystal, in VASP, 2 runs (2 atoms): 6 to 12 s each on 16 vCPUs (AMD EPYC).", "RPBE bands of a bulk crystal, in VASP (2 atoms): 102 s on 16 vCPUs (AMD EPYC).", "PBEsol bands with spin–orbit coupling of a bulk crystal, in VASP (2 atoms): 356 s on 16 vCPUs (AMD EPYC).", "PBEsol relaxation of a wire, in VASP, 2 runs (12 atoms): 117 to 165 s each on 16 vCPUs (AMD EPYC).", "r²SCAN relaxation of a wire, in VASP, 2 runs (12 atoms): 419 to 652 s each on 16 vCPUs (AMD EPYC).", "r²SCAN single point of a wire, in VASP, 5 runs (12 atoms): 417 to 832 s each on 16 vCPUs (AMD EPYC).", "r²SCAN bands of a wire, in VASP (12 atoms): 1,405 s on 16 vCPUs (AMD EPYC).", "r²SCAN single point of a bulk crystal, in VASP (2 atoms): 52 s on 16 vCPUs (AMD EPYC).", "PBEsol bands of a wire, in VASP (12 atoms): 678 s on 16 vCPUs (AMD EPYC).", "PBEsol single point of a wire, in VASP (12 atoms): 139 s on 16 vCPUs (AMD EPYC).", "PBEsol single point of a bulk crystal, in VASP (2 atoms): 23 s on 16 vCPUs (AMD EPYC).", "RPBE bands of a wire, in VASP (12 atoms): 928 s on 16 vCPUs (Intel Xeon).", "RPBE single point of a wire, in VASP (12 atoms): 201 s on 16 vCPUs (AMD EPYC).", "RPBE single point of a bulk crystal, in VASP (2 atoms): 30 s on 16 vCPUs (AMD EPYC).", "PBEsol bands with spin–orbit coupling of a wire, in VASP (12 atoms): 1,488 s on 16 vCPUs (Intel Xeon)."]}